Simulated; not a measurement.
{"formula": "La2Rh2Pd", "space_group": "Immm", "property": "optical response and colour of a metal", "method": {"name": "r²SCAN", "program": "dft", "known_error": "In our tests on 21 metals, its reflectance near 633 nm missed the measured one by 4 percentage points in the median, but by 19 to 28 in copper, TiN and AuAl₂, and in an earlier test by 38 in VN."}, "notes": ["The spectrum is that of independent particles, without local fields or spin–orbit coupling. The free electrons' damping isn't calculated, but taken as 0.1 eV. The transitions between bands are smeared by 0.1 eV, and their lifetimes, which would smooth peaks and dips, are left out.", "A reflectance is a flat surface's at normal incidence, and the colour is that of its mirror reflection in daylight. They and ε are means over polarisations. The film is free-standing and has that mean ε, and the sunlight is AM1.5G. The sphere is far smaller than the wavelength, and a value for a range is a mean over photon energy.", "r²SCAN misplaces the f levels of La, so the transitions from or to them are unreliable.", "The lowest plasmon is taken as the first energy at which ε₁ rises through zero with an ε₂ under 2, or under 5 if that zero is sharp. The strongest peak of energy loss can lie far higher. Over 8 eV ε₁ often grazes zero, so the plasmon can be many eV wide, and another zero could have counted. Its energy hasn't been tested against measurement."], "values": {"unscreened_plasma_energy_of_free_electrons_eV": 2.15, "least_unscreened_plasma_energy_over_polarisations_eV": 1.87, "polarisation_of_plasmon_and_onset": "along a", "lowest_plasmon_eV": 9.75, "interband_onset_eV": null, "reflectance_percent": {"450 nm": 54, "550 nm": 55, "633 nm": 55, "650 nm": 54}, "permittivity_at_633_nm": {"ε1": 7.6, "ε2": 27}, "interband_ε2": {"0.5 eV": 54, "0.75 eV": 50, "1 eV": 33, "1.25 eV": 20, "1.5 eV": 21, "2 eV": 26, "3 eV": 18, "5 eV": 8.5}, "colour_CIELAB": {"L*": 79, "a*": 1, "b*": 0, "C*": 1}, "sunlight_absorbed_by_an_opaque_piece_percent": 45, "daylight_through_a_10_nm_film_percent": 19, "width_of_hyperbolic_range_eV": 0.0, "absorption_of_a_small_sphere_in_water_um2_per_um3": {"400 to 700 nm": 11, "700 to 1350 nm": 4.6}, "mean_interband_ε2_from_800_to_2500_nm": 34}, "structure": {"cell": {"a": 4.634, "b": 5.699, "c": 8.18}, "sites": [["La", "4i", 0, 0, 0.2935], ["Rh", "4g", 0, 0.2584, 0], ["Pd", "2b", 0, 0.5, 0.5]], "relaxed_in": "r²SCAN", "starting_structure": "a calculated one from the Alexandria database"}, "ground_state": {"method": "r²SCAN", "program": "dft", "energy_above_hull_meV_per_atom": 39, "magnetic_order": "none"}, "notes_on_the_results": {"notes": ["The free electrons' plasma energy is 2.15 eV (2.3 along a, 1.9 along b and 2.2 along c). The plasmon is given for light polarised along a, where the crystal conducts best. That polarisation's ε₁ first rises through zero at 0.24 eV, but with an ε₂ of 127 that is too damped to count as a plasmon. The lowest zero that is sharp, or has little loss, is the plasmon at 9.75 eV.", "Up to 8 eV, the mean ε₂ of the transitions between bands has a local peak of 27 at 1.9 eV. For light polarised along a, the ε₂ of the transitions between bands is already over 1 at 0.3 eV, the lowest energy that is looked at, so no onset is given. A clear window, in which it stays under 1 just above the plasmon, is looked for only where the plasmon lies under 5 eV.", "At 633 nm, depending on the polarisation, it reflects 51% along a, 59% along b and 54% along c, a contrast of 8 points.", "The absorption of a small sphere of it in water has no strong, clear peak between 0.5 and 5 eV, but rises to 64 μm² per μm³ by 5 eV. The sphere's plasmon needs ε₁ near −3.5 and a small ε₂.", "From 2.18 eV to 3.70 eV, ε₁ is negative for one polarisation and positive for another, and that is the widest of several such stretches. But to count as hyperbolic it has to be larger in size than ε₂ in both, and no such range is 0.05 eV wide. Within that stretch it comes nearest at 2.91 eV, where ε is −2.7 + 16i along a, −4.4 + 17i along b and 6.6 + 25i along c."]}, "run_times": {"this_property": ["r²SCAN single point with independent-particle optics (5 atoms, 576 k-points, 288-point k-mesh for the optics, 109 bands, k·p interpolation between the k-points): 70 s on 4 vCPUs (AMD EPYC)."]}}